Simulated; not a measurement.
{"formula": "Na3NdAc2Se6", "space_group": "C2/m", "property": "band gap", "method": {"name": "HSE06, without phonons or spin–orbit coupling, but for the values that name the coupling", "program": "our DFT code", "known_error": "In our tests on six semiconductors with 4f electrons in the core, HSE06's gap was narrower than the measured one, mostly an edge of absorption, by 0.35 eV on average and by up to 0.6."}, "notes": ["HSE06's band edges were sought on its k-mesh, at points where the ground state's bands lie at or near their edges, and where its own levels pointed to a narrower gap. So a place that symmetry doesn't fix is usually taken from those bands, and is only rough.", "Real 4f levels can lie within the gap, and absorb light below it.", "Coordinates of k are in the reciprocal axes of the conventional cell.", "The remaining notes are on the crystal's structure and ground state.", "Nd is calculated as trivalent, with its 4f electrons held in the core, so their moment and levels are left out. Its PAW file is pslibrary's, regenerated with an added f projector that was set by agreement with VASP.", "The ground state's values with spin–orbit coupling are our DFT code's without it, plus the changes that VASP finds in r²SCAN, since our DFT code can't add it with our PAW files that hold 4f electrons in the core."], "structure": {"cell": {"a": 18.757, "b": 4.405, "c": 8.57, "beta": 100.69}, "sites": [["Na", "2a", 0, 0, 0], ["Na", "4i", 0.3352, 0, 0.6683], ["Nd", "2c", 0, 0, 0.5], ["Ac", "4i", 0.3345, 0, 0.1721], ["Se", "4i", 0.1616, 0, 0.575], ["Se", "4i", 0.1662, 0, 0.0824], ["Se", "4i", 0.5011, 0, 0.2634]], "relaxed_in": "r²SCAN+rVV10", "starting_structure": "a calculated one from the Alexandria database"}, "values": {"band_gap_eV": 2.85, "gap_type": "indirect", "valence_top_at": "near k = (0.03, 0.11, 0.02)", "conduction_bottom_at": "zone-boundary point k = (1, 0, 0)", "least_direct_gap_eV": 2.99, "least_direct_gap_at": "near k = (0.5, 0, 0.08)", "band_gap_with_spin_orbit_eV": 2.75, "least_direct_gap_with_spin_orbit_eV": 2.91}, "ground_state": {"method": "r²SCAN+rVV10", "program": "our DFT code", "energy_above_hull_meV_per_atom": 7, "band_gap_eV": 2.42, "band_gap_with_spin_orbit_eV": 2.33, "magnetic_order_without_4f_moments": "none"}, "notes_on_the_results": {"notes": ["The gap with spin–orbit coupling is HSE06's, less the 0.10 eV that the coupling takes from the gap in VASP's r²SCAN on this structure. That is only an estimate. The least direct gap with it is estimated in the same way. The coupling can't be added in our DFT code, since our PAW files with 4f electrons in the core are only scalar-relativistic."]}, "run_times": {"this_property": ["Our DFT code, HSE06 single point with band energies (12 atoms, 30 k-points, bands at 8 k-points): 5.8 min on 32 vCPUs (Intel Xeon)."]}}